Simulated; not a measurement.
{"material": "amorphous Ge₃₅Se₆₅", "family": "infrared chalcogenide glasses", "design": {"base": "Ge", "second": "Se", "second_percent": 65, "third": null, "third_percent": 0, "fourth": null, "fourth_percent": 0}, "nominal_atomic_percent": {"Ge": 35.0, "Se": 65.0}, "method": "One cell of this glass, which learned potentials quenched from the melt and DFT then relaxed. One cell's values scatter about the glass's. The melts were cooled under a load, which was chosen to bring six trial glasses near their measured densities. So fast a quench leaves more disorder than a real glass has, and the composition may really crystallise or unmix. VASP then calculated the cells in r²SCAN+rVV10 at one k-point, without spin. A cell counts as relaxed if no force is over 0.15 eV/Å. A learned potential proposes how the ions follow a strain or a field, and directions in which it slides are pinned. That can leave one cell's modulus a fifth too high. The moduli are Voigt's averages, an upper bound. Neighbours are counted within 0.4 Å of the sum of their covalent radii but not across four-membered rings, and their means are over the atoms. The mean bond length averages each kind of bond's median. The formation energy is from the elements' crystals and molecules, whose runs had their own cutoff and k-meshes, with no correction. The electrons' responses are plain r²SCAN's. The spectrum is of independent electrons on a finer mesh, with the empty bands raised by HSE06's shift. Tauc's line is fitted where α is 100,000 to 400,000 per cm. The index is at 1550 nm, from that spectrum alone. The index leaves out the defects' absorption, below the Tauc gap or under 0.25 eV in r²SCAN. A nearly gapless cell's index can be a fifth from the others'.", "check_against_measurements": {"summary": "Against measurements on chalcogenide films and glasses, this method's mean error, and its root-mean-square error in a change, were: density 3% low and 4% (32 cases, and 1 with no value); Young's modulus 14% low and 20% (32 cases); index 7% high and 11% (18 cases); dielectric constant κ 4% high and 24% (8 cases, and 2 with no value); Tauc gap 22% low and 29% (27 cases). Over amorphous materials of all sorts, they were 1% high and 2% for 50 bond lengths, and 1% high and 13% for 53 coordination numbers. Between like materials the Tauc gap did no better than predicting no change. There were too few cases to judge dielectric constant κ. No formation energy or thermal conductivity was compared.", "properties": {"density": {"bar": "met", "least_change_taken_as_resolved": "10%"}, "Young's modulus": {"bar": "missed, with an error in a change of 20%, against a bar of 13% and 44% for predicting no change", "least_change_taken_as_resolved": "22%"}, "refractive index": {"bar": "missed, with an error in a change of 11%, against a bar of 3.5% and 22% for predicting no change", "least_change_taken_as_resolved": "13%"}, "mean bond length": {"bar": "missed, with an error in a change of 2.7% among films, against a bar of 2% and 22% for predicting no change", "least_change_taken_as_resolved": "4%"}, "mean coordination number": {"bar": "missed, with an error in a change of 13% (15% among films), against a bar of 10% and 69% for predicting no change", "least_change_taken_as_resolved": "17%"}}, "failed": {"Tauc gap, between like materials": "an error in a change of 29%, against a bar of 9% and 24% for predicting no change"}}, "atoms_in_the_cell": {"Ge": 35, "Se": 65}, "density_g_per_cm3": 4.288, "youngs_modulus_gpa": 16.949, "mean_coordination": 2.68, "mean_bond_length_angstrom": 2.381, "formation_energy_ev_per_atom": -0.198, "static_dielectric_constant": 9.364, "refractive_index": 2.577, "tauc_gap_ev": 1.186, "bulk_modulus_gpa": 13.1, "shear_modulus_gpa": 6.598, "electronic_dielectric_constant": 6.38, "hse06_gap_between_levels_at_gamma_ev": 1.312, "failures": [], "structure_from_the_learned_potential": {"cubic_cell_side_angstrom": 14.388, "positions_angstrom": {"Ge": [[10.848, 11.252, 2.513], [2.676, 7.672, 2.603], [12.771, 14.081, 9.372], [5.076, 0.322, 7.371], [0.009, 10.167, 2.213], [1.989, 13.368, 5.959], [12.304, 5.266, 12.676], [7.766, 1.18, 12.678], [2.242, 9.242, 10.472], [2.849, 12.165, 12.788], [1.013, 2.444, 5.028], [7.952, 7.756, 11.325], [4.437, 6.898, 10.917], [11.033, 2.502, 10.714], [10.973, 2.357, 0.024], [10.348, 5.619, 5.858], [0.611, 0.094, 12.664], [10.351, 12.783, 8.099], [5.064, 2.415, 0.536], [7.786, 8.033, 0.491], [1.416, 5.763, 11.424], [7.444, 7.328, 7.249], [9.594, 7.662, 2.941], [14.263, 5.271, 5.811], [7.929, 0.016, 5.25], [7.877, 11.034, 12.653], [7.231, 11.219, 6.66], [1.448, 11.887, 1.106], [13.313, 8.045, 10.322], [10.332, 8.595, 11.518], [1.43, 9.55, 5.354], [7.536, 14.119, 9.475], [3.19, 0.255, 2.81], [10.512, 14.316, 2.65], [4.132, 5.085, 1.744]], "Se": [[11.038, 4.727, 0.221], [3.111, 0.043, 12.443], [2.169, 7.838, 12.428], [2.766, 0.438, 7.662], [6.775, 5.377, 6.039], [1.15, 14.189, 1.682], [6.047, 9.131, 6.526], [3.635, 11.239, 0.469], [12.273, 1.983, 8.793], [0.143, 4.566, 13.075], [3.598, 12.863, 4.312], [8.661, 4.101, 6.627], [5.139, 0.228, 1.459], [14.378, 6.112, 9.566], [3.256, 9.61, 3.795], [3.078, 5.665, 3.787], [3.145, 2.316, 3.985], [12.221, 1.292, 1.717], [10.824, 5.708, 3.543], [6.868, 9.806, 10.877], [10.252, 10.717, 12.585], [10.12, 9.654, 4.112], [9.088, 1.448, 3.765], [8.711, 1.687, 0.382], [11.226, 8.487, 9.324], [3.612, 11.13, 10.829], [3.408, 8.035, 8.887], [11.013, 4.882, 10.746], [12.266, 5.239, 7.17], [0.056, 10.057, 10.016], [9.133, 0.335, 7.327], [0.471, 7.889, 1.715], [7.228, 7.377, 2.695], [7.297, 6.36, 9.505], [6.89, 13.266, 12.464], [5.738, 2.385, 12.639], [3.297, 4.632, 10.737], [9.394, 12.717, 1.292], [5.841, 1.515, 9.208], [10.761, 13.254, 10.38], [1.33, 3.766, 6.978], [7.603, 12.174, 4.517], [13.89, 3.912, 3.868], [5.935, 1.252, 5.375], [6.241, 4.014, 1.855], [11.649, 12.858, 4.086], [9.197, 10.751, 7.882], [0.488, 11.842, 13.252], [2.968, 3.497, 0.388], [0.054, 0.266, 5.288], [13.852, 10.489, 4.466], [5.716, 12.459, 8.039], [1.858, 11.217, 7.069], [9.635, 7.783, 6.517], [10.148, 8.031, 0.675], [12.448, 7.734, 12.673], [4.197, 7.285, 0.816], [12.584, 12.72, 7.404], [1.278, 7.304, 6.267], [6.976, 10.266, 0.334], [0.52, 13.841, 10.219], [12.047, 1.429, 12.539], [12.467, 10.582, 0.916], [7.139, 6.496, 13.175], [8.649, 2.117, 10.644]]}}, "structure_relaxed_by_dft": {"cubic_cell_side_angstrom": 14.377, "positions_angstrom": {"Ge": [[10.702, 11.314, 2.417], [2.543, 7.691, 2.561], [12.788, 14.066, 9.467], [5.16, 0.134, 7.724], [14.255, 10.208, 2.208], [1.993, 13.376, 6.075], [12.672, 5.215, 12.655], [8.278, 1.357, 13.342], [2.321, 9.3, 10.449], [2.879, 12.195, 12.88], [0.965, 2.437, 5.059], [7.967, 7.537, 11.096], [4.585, 6.939, 10.586], [10.955, 2.355, 10.922], [11.173, 2.762, 0.271], [10.274, 5.597, 5.735], [0.629, 0.201, 12.762], [10.358, 12.867, 8.047], [5.098, 2.356, 0.672], [7.714, 7.987, 0.268], [1.649, 5.707, 11.036], [7.381, 7.248, 7.082], [9.511, 7.642, 2.76], [14.144, 5.302, 5.748], [7.879, 0.021, 5.288], [7.74, 10.867, 12.313], [7.208, 11.204, 6.665], [1.414, 11.893, 1.215], [13.405, 8.051, 10.237], [10.342, 8.398, 11.349], [1.279, 9.595, 5.337], [7.662, 14.054, 10.017], [3.196, 0.25, 2.942], [10.246, 14.365, 2.583], [3.987, 5.023, 1.815]], "Se": [[12.46, 4.744, 0.575], [3.14, 0.097, 12.569], [2.279, 7.712, 12.247], [2.809, 0.355, 7.827], [6.729, 5.37, 5.754], [1.12, 14.182, 1.855], [6.044, 9.097, 6.429], [3.593, 11.223, 0.586], [12.298, 2.003, 9.001], [0.53, 4.421, 12.666], [3.636, 12.881, 4.469], [8.556, 4.067, 6.414], [5.141, 0.172, 1.613], [14.377, 6.105, 9.383], [3.08, 9.662, 3.739], [2.873, 5.708, 3.807], [3.123, 2.319, 4.102], [12.083, 1.327, 1.933], [10.722, 5.689, 3.418], [6.933, 9.567, 10.495], [10.127, 10.514, 12.406], [10.002, 9.643, 3.956], [8.595, 1.4, 3.495], [8.98, 3.433, 0.183], [11.348, 8.445, 9.192], [3.743, 11.106, 10.974], [3.403, 8.235, 8.693], [10.941, 4.759, 11.138], [12.153, 5.153, 7.093], [0.12, 10.104, 10.066], [9.347, 0.438, 7.131], [0.348, 7.937, 1.654], [7.136, 7.424, 2.493], [7.25, 6.124, 9.297], [6.85, 13.015, 12.245], [6.041, 2.387, 12.932], [3.557, 4.66, 10.263], [9.282, 12.746, 1.109], [5.638, 1.124, 9.771], [10.719, 13.243, 10.384], [1.277, 3.877, 6.946], [7.44, 12.196, 4.529], [13.802, 3.86, 3.864], [5.94, 1.253, 5.781], [6.077, 3.981, 2.147], [11.371, 12.908, 4.072], [9.281, 10.798, 7.742], [0.503, 11.926, 13.317], [2.952, 3.364, 0.439], [0.017, 0.287, 5.475], [13.652, 10.471, 4.464], [5.584, 12.178, 8.07], [1.765, 11.189, 7.087], [9.56, 7.767, 6.393], [10.079, 7.96, 0.494], [12.526, 7.714, 12.545], [4.098, 7.211, 0.825], [12.648, 12.663, 7.514], [1.158, 7.364, 6.281], [6.793, 10.14, 14.37], [0.544, 13.841, 10.352], [11.955, 1.395, 12.831], [12.389, 10.74, 0.847], [7.106, 6.363, 12.981], [8.59, 2.062, 10.81]]}}, "run_times": ["melt and quench on a learned NEP in LAMMPS, and an anneal on PET-MAD-S 1.6, 6 runs (100 atoms): 713 to 1,383 s each on 4 vCPUs (AMD EPYC, Intel Xeon).", "r²SCAN+rVV10 relaxation in VASP, 6 runs (100 atoms): 389 to 2,825 s each on 16 vCPUs (AMD EPYC, Intel Xeon).", "r²SCAN response to a field in VASP, 4 runs (100 atoms): 1,396 to 2,297 s each on 16 vCPUs (AMD EPYC).", "r²SCAN+rVV10 force constants in VASP, 4 runs (100 atoms): 418 to 488 s each on 16 vCPUs (AMD EPYC, Intel Xeon).", "r²SCAN+rVV10 elastic constants in VASP, 6 runs (100 atoms): 781 to 1,011 s each on 16 vCPUs (AMD EPYC, Intel Xeon).", "HSE06 levels in VASP, 4 runs (100 atoms): 139 to 210 s each on 16 vCPUs (AMD EPYC, Intel Xeon).", "r²SCAN optical spectrum in VASP, 4 runs (100 atoms): 366 to 671 s each on 16 vCPUs (AMD EPYC, Intel Xeon)."]}